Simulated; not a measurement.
{"title": "CH₃* + H* → CH₂* + H₂(g), at two neighbouring atoms of a step's edge (C–CH₃ and C–H) on otherwise H-covered 4H-SiC(0001) with bilayer steps", "sort": "elimination from an adsorbed fragment", "process": "epitaxy on 4H-SiC from the vapour, or its doping, pretreatment or contamination", "equation": "CH₃* + H* → CH₂* + H₂(g)", "surface": "H-covered 4H-SiC(0001) with bilayer steps: the face that ends in Si, with a strip of the top bilayer, four zigzag chains wide, that runs along ⟨11-20⟩ and repeats every eight. The slab is two atomic layers thinner between the strips. The site is at the edge that ends in atoms with one dangling bond each. At the other edge, a top atom of Si is bonded to the lower terrace, and one of C bears two H. The terraces are far narrower than an off-axis wafer's, and only one of the polytype's two sorts of bilayer is on top. Each dangling bond bears H, except at the reacting site. The site is two neighbouring atoms of a step's edge (C and C), of which the first bears CH₃ and the second H. In the equation, * marks a group on the surface.", "series": [{"series": "elimination from an adsorbed fragment, as the face changes (reaction: CH₃* + H* → CH₂* + H₂(g); crystal: 4H-SiC; cover of the other sites: H)", "what_changes": "the face", "here": "(0001) with bilayer steps, at two neighbouring atoms of a step's edge (C–CH₃ and C–H)"}, {"series": "elimination from an adsorbed fragment, as the reaction changes (crystal: 4H-SiC; face: (0001) with bilayer steps; cover of the other sites: H; site: two neighbouring atoms of a step's edge)", "what_changes": "the reaction", "here": "CH₃* + H* → CH₂* + H₂(g), at two neighbouring atoms of a step's edge (C–CH₃ and C–H)"}, {"series": "elimination from an adsorbed fragment, as the site changes (reaction: CH₃* + H* → CH₂* + H₂(g); crystal: 4H-SiC; face: (0001) with bilayer steps; cover of the other sites: H)", "what_changes": "the site", "here": "at two neighbouring atoms of a step's edge (C–CH₃ and C–H)"}], "method": {"slab": "The slab has 6 atomic layers, and was built at the bulk's r²SCAN+rVV10 lattice constants. Its lowest two layers are held, as is the underside's ending of H. The top's reconstruction and cover were chosen, and weren't tested against others. For this record DFT relaxed all but the 96 held atoms of the slab's 227 (Si₈₀C₈₁H₆₆), in a periodic cell of 12.30 by 21.30 Å at 90° (2.62 nm²) that is 20 Å high.", "dft": "Plane-wave PAW DFT in our DFT code, with a cutoff of 510 eV (around which the plane waves fade out), the single k-point (0.25, 0.25), Gaussian smearing of 0.02 eV and a dipole correction. Each gas is one molecule in a box, at the same cutoff. Structures were converged on r²SCAN+rVV10's own forces, to 0.03 eV/Å unless a doubt says otherwise, by our optimiser, in which a learned potential only chooses the next point. Each energy is then a single point with a search for lower electronic states, magnetic ones included. The values in HSE06-D3(BJ), rev-vdW-DF2 and RPBE are such single points on r²SCAN+rVV10's structures, and not those methods' own minima or saddles. RPBE has no dispersion term, so can put a state that dispersion binds, as it does a large adsorbed molecule, far too high.", "search": "Paths were searched with the potential PET-MAD (PET-MAD-S 1.6, learned from r²SCAN without spin), with D3(BJ) added. From 6 choices of reacting atoms it relaxed 95 poses with the bonds half made, tried to climb from 4 of them to saddles, and drove the bonds from 10 other starts, and found 12 paths, repeats included. The choices were of these sorts: the group's H leaves with the other site's H; the group's H leaves with the other site's H, and its C atom bonds to that site. 2 of the lowest paths were then tried in DFT. The record gives one that runs downhill from the gas if there is one, and otherwise the lowest, preferring those without side reactions. Each saddle has a negative curvature in DFT, and was followed down on both sides. A lower path, or another reaction altogether, may exist.", "clusters": "A value “on a cluster” is the slab's in HSE06-D3(BJ), plus the named method's less HSE06-D3(BJ)'s on C6H20Si4, which is cut from each structure around the reacting atoms, with H on its 12 cut bonds. A gas is its own cluster. Those runs are our DFT code's, all-electron and scalar-relativistic, with the functionals in x2c-TZVPPall with added diffuse functions, and with no counterpoise correction. CCSD(T) is on restricted Hartree–Fock orbitals, with a frozen core and frozen natural orbitals, in x2c-TZVPPall, and MP2 adds the step to x2c-QZVPPall with diffuse functions, without extrapolating. Whatever the cluster leaves out, such as most of a molecule's binding by dispersion, stays the hybrid's. As a test of the cut, the change from r²SCAN+rVV10 to HSE06-D3(BJ) in the barrier differs by 0.04 eV between cluster and slab, or 1% of that value.", "zero_point_terms": "They are harmonic, from the vibrations of 12 atoms at and around the reacting bonds, with all the others held. Each is for r²SCAN+rVV10's own states, and needn't suit a method whose value is between others."}, "known_errors": ["This sort of step hasn't been checked against measurements. Where 17 of our saddles' energies from the gas were set against experiments, mostly for small molecules on silicon and metals, r²SCAN+rVV10 was off by 0.38 eV on average (70% of their mean size), and too low in 16. On the same structures the error was 0.30 eV (55%) in rev-vdW-DF2, 0.28 eV (51%) in RPBE.", "In 94 random steps of this kind, a second search with two to four times the tries found a path more than 0.1 eV lower, or one with no barrier, in 6, where barriers averaged 1.0 eV. Six slower ones hadn't ended, and neither search can find a mechanism that wasn't among its routes.", "On our structures, mostly of non-metals, VASP's single points repeated 133 of r²SCAN+rVV10's barriers to 0.008 eV on average (1% of their mean size), and 159 reaction energies to 0.012 eV (1%). A finer k-mesh moved such values by under 0.01 eV on average (under 1%), and by 0.17 eV at most.", "Energies are electronic ones, extrapolated to no smearing, with no zero-point, thermal or entropy terms and no spin–orbit coupling. They hold for this slab and coverage, and the slab's size wasn't varied for this case."], "doubts": ["Some of these results are doubtful; see the notes after them."], "reacting_bonds": {"site_and_mechanism": "the group's H leaves with the other site's H", "bonds_to_form": ["H227–H223"], "bonds_to_break": ["C224–H227", "C31–H223"]}, "outcome": "One saddle was found on the path.", "values": [{"quantity": "barrier", "definition": "The energy of the saddle less that of the surface before the step.", "eV": {"r²SCAN+rVV10": 4.12, "CCSD(T) on a cluster": null, "HSE06-D3(BJ)": 4.35, "rev-vdW-DF2": 3.86, "RPBE": 3.89, "ωB97M-V on a cluster": 4.53}, "agreement": "The slab's 3 methods with dispersion span 0.49 eV, or 12% of r²SCAN+rVV10's value.", "zero_point_term_to_add_eV": {"r²SCAN+rVV10": -0.32}}, {"quantity": "reverse barrier", "definition": "The energy of the saddle less that of the path's end.", "eV": {"r²SCAN+rVV10": 0.28, "CCSD(T) on a cluster": null, "HSE06-D3(BJ)": 0.33, "rev-vdW-DF2": 0.24, "RPBE": 0.37, "ωB97M-V on a cluster": 0.52}, "agreement": "The slab's 3 methods with dispersion span 0.09 eV, or 32% of r²SCAN+rVV10's value.", "zero_point_term_to_add_eV": {"r²SCAN+rVV10": -0.04}}, {"quantity": "reaction energy", "definition": "The energy of the products apart less that of the surface before the step. It's negative where the step releases energy. The surface after was relaxed from this path's end, and may not be in its lowest form.", "eV": {"r²SCAN+rVV10": 3.92, "CCSD(T) on a cluster": 4.06, "HSE06-D3(BJ)": 4.13, "rev-vdW-DF2": 3.7, "RPBE": 3.51, "ωB97M-V on a cluster": 4.1}, "agreement": "The slab's 3 methods with dispersion agree on the sign, and span 0.43 eV, or 11% of r²SCAN+rVV10's value. RPBE, without dispersion, has the same sign as r²SCAN+rVV10.", "zero_point_term_to_add_eV": {"r²SCAN+rVV10": -0.36}}, {"quantity": "reaction energy before anything leaves", "definition": "The energy of the path's end less that of the surface before the step.", "eV": {"r²SCAN+rVV10": 3.84, "CCSD(T) on a cluster": 3.98, "HSE06-D3(BJ)": 4.02, "rev-vdW-DF2": 3.61, "RPBE": 3.52, "ωB97M-V on a cluster": 4.01}, "agreement": "The slab's 3 methods with dispersion agree on the sign, and span 0.41 eV, or 11% of r²SCAN+rVV10's value. RPBE, without dispersion, has the same sign as r²SCAN+rVV10.", "zero_point_term_to_add_eV": {"r²SCAN+rVV10": -0.29}}, {"quantity": "desorption energy of what leaves", "definition": "The energy of the products apart less that of the path's end. It includes the surface's relaxation afterwards, and no barrier to it was searched for.", "eV": {"r²SCAN+rVV10": 0.08, "CCSD(T) on a cluster": 0.08, "HSE06-D3(BJ)": 0.1, "rev-vdW-DF2": 0.08, "RPBE": -0.01, "ωB97M-V on a cluster": 0.09}, "agreement": "The slab's 3 methods with dispersion agree on the sign, and span 0.02 eV.", "zero_point_term_to_add_eV": {"r²SCAN+rVV10": -0.07}}], "rate_constants": {"about": "log₁₀ of rates in s⁻¹ over one saddle at one site, by harmonic transition-state theory. Each takes its method's energies, and r²SCAN+rVV10's quantum vibrations of the atoms that the zero-point terms cover, with those under 50 cm⁻¹ raised to that. The spread is that of the methods with dispersion. It isn't the whole error, since tunnelling, other paths, anharmonic motion and the other atoms' entropy are left out. None is given where a barrier is too low for the theory, or from a molecule that the method binds by under 3kT. They haven't been checked against measurements, and aren't rates of growth or etching.", "tables": [{"of": "From the surface before the step over the saddle.", "rates": [{"celsius": 1100, "log10_per_second": {"r²SCAN+rVV10": 1.2, "HSE06-D3(BJ)": 0.4, "rev-vdW-DF2": 2.2, "RPBE": 2.1, "ωB97M-V on a cluster": -0.3}, "spread_in_decades": 2.5}, {"celsius": 1350, "log10_per_second": {"r²SCAN+rVV10": 3.5, "HSE06-D3(BJ)": 2.8, "rev-vdW-DF2": 4.3, "RPBE": 4.2, "ωB97M-V on a cluster": 2.2}, "spread_in_decades": 2.1}, {"celsius": 1600, "log10_per_second": {"r²SCAN+rVV10": 5.2, "HSE06-D3(BJ)": 4.6, "rev-vdW-DF2": 5.9, "RPBE": 5.8, "ωB97M-V on a cluster": 4.1}, "spread_in_decades": 1.8}]}]}, "notes": ["A separate search over sites and conformers found no product of this equation alone that lies more than 0.05 eV below this path's.", "The first search's path had its top at +4.12 eV from the surface before the step in r²SCAN+rVV10, and a saddle at which none of the step's bonds was clearly changing. So the search was repeated from another seed. That gave a path whose saddles and end reach +4.09 eV, and whose last energy, with any further reactions, is +3.89 eV. It was less sound or not clearly better, so this record gives the first. The first's last energy is +3.92 eV.", "CCSD(T) on a cluster gave no energy for the saddle. Its T₁ diagnostic of 0.033 is too large for one reference to be trusted."], "states": {"about": "All of these are r²SCAN+rVV10's, unless a key names another method. An atom's number is its place in the cell, and a bonded neighbour is any atom within about 1.3 times the sum of the covalent radii, which at a saddle can be a mere contact. Energies count from the surface before the step, with any arriving gas far away. An imaginary wavenumber is from DFT's curvature along a direction that the optimiser's model gave, so its size is a lower limit. Stiff vibrations are the harmonic ones above 1300 cm⁻¹, of the atoms around the reacting bonds alone. Bader's charges are left out where their basins were doubtful, and on a slab with covalent bonds between like atoms, where their signs can mislead. Löwdin's are on another scale, and are too positive by the electrons that their orbitals miss, as their mean shows. Atoms' moments are Hirshfeld's. A slab's gap and edges are those of the whole thin slab at its k-points, surface states and underside included, so they aren't the material's own. Those points omit Γ, so they can overstate even the slab's gap, and serve only to compare states. Where a molecule has no bound empty level, its LUMO is a state of its box. The dipole is the whole cell's, and is positive where its positive end is on top.", "in_order": [{"state": "the surface before the step", "is": "a minimum", "energy_eV": 0.0, "lengths_Å": {"H227–H223": 2.41, "C224–H227": 1.09, "C31–H223": 1.1}, "bonded_neighbours_Å": {"C31": "H223 1.10, Si16 1.87, Si47 1.88, Si15 1.88", "H223": "C31 1.10", "C224": "H227 1.09, H225 1.09, H226 1.09, C30 1.56", "H227": "C224 1.09"}, "loewdin_charges_e": {"C31": -0.94, "H223": 0.21, "C224": -0.44, "H227": 0.18, "mean of all atoms": 0.04}, "gap_eV": {"r²SCAN+rVV10": 3.36, "HSE06-D3(BJ)": 3.98}, "band_edges_from_the_vacuum_eV": {"r²SCAN+rVV10": {"highest_filled": -5.92, "lowest_empty": -2.56}, "HSE06-D3(BJ)": {"highest_filled": -6.31, "lowest_empty": -2.32}}, "dipole_e_Å": -2.35}, {"state": "the path's start", "is": "a minimum", "energy_eV": 0.0, "lengths_Å": {"H227–H223": 2.33, "C224–H227": 1.09, "C31–H223": 1.1}}, {"state": "the saddle", "is": "a saddle", "energy_eV": 4.12, "lengths_Å": {"H227–H223": 0.77, "C224–H227": 2.37, "C31–H223": 2.19}, "angles_deg": {"C224–H227–H223": 99, "C31–H223–H227": 155}, "imaginary_wavenumber_per_cm": 247, "stiff_vibrations_per_cm": [1506, 2153, 2183, 3065, 3213, 3875], "bonded_neighbours_Å": {"C31": "Si15 1.79, Si47 1.82, Si16 1.82", "H223": "H227 0.77", "C224": "H225 1.08, H226 1.09, C30 1.40", "H227": "H223 0.77"}, "loewdin_charges_e": {"C31": -1.03, "H223": 0.05, "C224": -0.14, "H227": -0.01, "mean of all atoms": 0.04}, "moments_muB": {"cell": 0.0, "C224": -0.17, "C31": 0.12}, "gap_eV": {"r²SCAN+rVV10": 0.56, "HSE06-D3(BJ)": 1.29}, "dipole_e_Å": -2.33}, {"state": "the path's end", "is": "a minimum", "energy_eV": 3.84, "lengths_Å": {"H227–H223": 0.75, "C224–H227": 3.46, "C31–H223": 2.89}, "stiff_vibrations_per_cm": [1394, 1540, 2145, 2178, 3070, 3199, 4328], "bonded_neighbours_Å": {"C31": "Si15 1.77, Si47 1.82, Si16 1.82", "H223": "H227 0.75", "C224": "H225 1.08, H226 1.09, C30 1.37, Si15 2.33", "H227": "H223 0.75"}, "loewdin_charges_e": {"C31": -1.08, "H223": 0.03, "C224": -0.16, "H227": 0.03, "mean of all atoms": 0.04}, "gap_eV": {"r²SCAN+rVV10": 1.33, "HSE06-D3(BJ)": 2.03}, "dipole_e_Å": -2.29}, {"state": "the surface after the step", "is": "a minimum", "stiff_vibrations_per_cm": [1392, 1539, 2146, 2180, 3070, 3200], "bonded_neighbours_Å": {"C31": "Si15 1.77, Si47 1.82, Si16 1.82", "C224": "H225 1.08, H226 1.09, C30 1.37, Si15 2.34"}, "loewdin_charges_e": {"C31": -1.08, "C224": -0.16, "mean of all atoms": 0.04}, "gap_eV": {"r²SCAN+rVV10": 1.29, "HSE06-D3(BJ)": 1.98}, "band_edges_from_the_vacuum_eV": {"r²SCAN+rVV10": {"highest_filled": -5.15, "lowest_empty": -3.86}, "HSE06-D3(BJ)": {"highest_filled": -5.46, "lowest_empty": -3.49}}, "dipole_e_Å": -2.27}, {"state": "the leaving gas", "is": "a molecule of H₂", "lengths_Å": {"H227–H223": 0.74}, "stiff_vibrations_per_cm": [4429], "bonded_neighbours_Å": {"H223": "H227 0.74", "H227": "H223 0.74"}, "loewdin_charges_e": {"H223": 0.04, "H227": 0.04, "mean of all atoms": 0.04}, "homo_lumo_gap_eV": {"r²SCAN+rVV10": 10.91, "HSE06-D3(BJ)": 11.48}}]}, "structures": {"about": "Positions in Å of the reacting groups and the atoms that hold them, with the vacuum along +z. The slab is periodic in its plane, so two bonded atoms may be printed a cell apart. The minima and saddles are r²SCAN+rVV10's.", "the path's start": "Si15 6.16 8.72 12.75; Si16 9.23 8.76 12.75; C30 4.62 9.65 12.21; C31 7.68 9.62 12.12; Si47 7.69 9.74 10.25; H223 7.68 10.63 12.56; C224 4.64 10.90 13.15; H225 3.83 11.60 12.95; H226 4.53 10.57 14.19; H227 5.57 11.46 13.09", "the saddle": "Si15 6.25 8.75 12.77; Si16 9.18 8.82 12.75; C30 4.54 9.72 12.18; C31 7.67 9.59 12.09; Si47 7.69 9.74 10.28; H223 7.02 11.10 13.54; C224 4.50 10.89 12.95; H225 4.93 11.83 12.64; H226 4.04 10.90 13.93; H227 6.54 11.42 14.04", "the path's end": "Si15 6.36 8.73 12.81; Si16 9.19 8.81 12.74; C30 4.49 9.68 12.13; C31 7.70 9.65 12.12; Si47 7.69 9.75 10.30; H223 7.73 11.73 14.12; C224 4.99 10.59 13.03; H225 5.69 11.37 12.78; H226 4.67 10.57 14.07; H227 7.57 12.18 14.70"}, "notes_on_the_results": {"doubts": ["Another proposed path, which might be lower, came to nothing in DFT. The path has a hump, at which no saddle was found.", "At the saddle none of the step's own bonds is clearly forming or breaking: each is either well beyond a bond's length or little changed by the unstable mode, in which H227 moves most. So it's either a very loose saddle or that of another motion on the way, such as a group's turning. Values that rest on it are this path's, and a better path may lie lower."]}, "run_times": ["relaxations with the learned potential PET-MAD and D3(BJ) (227 atoms): 56 s on 8 vCPUs (AMD EPYC).", "search for the step's paths with the learned potential PET-MAD and D3(BJ), 2 runs (227 atoms): 1,471 to 6,917 s each on 16 vCPUs (AMD EPYC, Intel Xeon).", "r²SCAN+rVV10 relaxation in our DFT code, with the learned potential PET-MAD choosing the steps, 9 runs (225 to 227 atoms): 74 to 1,109 s each on 16 vCPUs (AMD EPYC, Intel Xeon).", "r²SCAN+rVV10 single point in our DFT code, with a search for lower electronic states, 20 runs (225 to 227 atoms): 102 to 654 s each on 16 vCPUs (AMD EPYC, Intel Xeon, Intel Xeon 6975P-C).", "r²SCAN+rVV10 search for saddles and their ends in our DFT code, with the learned potential PET-MAD choosing the steps, 2 runs (227 atoms): 5,709 to 25,116 s each on 16 vCPUs (AMD EPYC, Intel Xeon).", "r²SCAN+rVV10 relaxation of a molecule in our DFT code, with the learned potential PET-MAD choosing the steps, 2 runs (2 atoms): 44 to 59 s each on 8 vCPUs (Intel Xeon).", "r²SCAN+rVV10 single point of a molecule in our DFT code, with a search for lower electronic states, 2 runs (2 atoms): 39 to 46 s each on 8 vCPUs (Intel Xeon).", "rev-vdW-DF2 single point of a molecule in our DFT code, with a search for lower electronic states, 2 runs (2 atoms): 22 to 32 s each on 8 vCPUs (Intel Xeon).", "RPBE single point of a molecule in our DFT code, with a search for lower electronic states, 2 runs (2 atoms): 17 to 23 s each on 8 vCPUs (Intel Xeon).", "HSE06-D3(BJ) single point of a molecule in our DFT code, with a search for lower electronic states, 2 runs (2 atoms): 22 to 26 s each on 8 vCPUs (Intel Xeon).", "rev-vdW-DF2 single point in our DFT code, with a search for lower electronic states (227 atoms): 87 s on 16 vCPUs (AMD EPYC).", "RPBE single point in our DFT code, with a search for lower electronic states (227 atoms): 63 s on 16 vCPUs (AMD EPYC).", "HSE06-D3(BJ) single point in our DFT code, with a search for lower electronic states (227 atoms): 23 s on one H200.", "rev-vdW-DF2 single points on 3 structures in our DFT code, with a search for lower electronic states (227 atoms): 1,083 s on 16 vCPUs (Intel Xeon).", "RPBE single points on 3 structures in our DFT code, with a search for lower electronic states (227 atoms): 393 s on 16 vCPUs (AMD EPYC).", "HSE06-D3(BJ) single points on 3 structures in our DFT code, with a search for lower electronic states (227 atoms): 2,249 s on 16 vCPUs (AMD EPYC).", "r²SCAN+rVV10 force constants by finite differences in our DFT code, 8 runs (225 to 227 atoms): 1,245 to 13,087 s each on 16 vCPUs (AMD EPYC, Intel Xeon, Intel Xeon 6975P-C).", "r²SCAN+rVV10 force constants by finite differences in our DFT code, 2 runs (2 atoms): 68 to 85 s each on 8 vCPUs (Intel Xeon).", "rev-vdW-DF2 single points on 4 structures in our DFT code, with a search for lower electronic states (227 atoms): 1,217 s on 16 vCPUs (AMD EPYC).", "RPBE single points on 4 structures in our DFT code, with a search for lower electronic states (227 atoms): 460 s on 16 vCPUs (AMD EPYC).", "HSE06-D3(BJ) single points on 4 structures in our DFT code, with a search for lower electronic states (227 atoms): 98 s on one H100.", "search for the lowest product with the learned potential PET-MAD and D3(BJ) (227 atoms): 566 s on 16 vCPUs (AMD EPYC).", "single points of a molecule or a capped cluster in HSE06-D3(BJ), ωB97M-V, r²SCAN+rVV10, in a triple-zeta basis, in our DFT code, 5 runs (2 to 30 atoms): 3 to 265 s each on 8 vCPUs (AMD EPYC 9755, Intel Xeon).", "CCSD(T) of a molecule or a capped cluster in a triple-zeta basis, with MP2 in a quadruple-zeta one, in our DFT code, 4 runs (28 to 30 atoms): 193 to 573 s each on 32 vCPUs (AMD EPYC, AMD EPYC 9755, Intel Xeon).", "CCSD(T) of a molecule or a capped cluster in a triple-zeta basis, with MP2 in a quadruple-zeta one, in our DFT code (2 atoms): 3 s on 8 vCPUs (AMD EPYC 9755)."]}